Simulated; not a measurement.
{"property": "core-level binding energies and their shifts (XPS)", "surface": "α-cristobalite SiO₂(101) with 2.4 OSiMe₃ and 2.4 OH per nm²", "species": "Hhfac (hexafluoroacetylacetone (enol)), after a reaction on the surface. It has become C6H5F6O2 (with CH3 from the slab, bonded to the surface's Si). Within the adsorbate 1 O–H bond opened and 1 O–H bond formed. Within the slab 1 Si–C bond opened.", "structure_from": "r²SCAN+rVV10 in our DFT code relaxed it, after a search with a learned potential. That search was for the whole adsorbate and met this product on the way, so other products may lie lower, and the barrier to it wasn't calculated. In that functional it lies at -1.78 eV from the clean slab and the free adsorbate.", "series": ["Core levels of the products of the adsorption of the β-diketones on α-cristobalite SiO₂(101) with 2.4 OSiMe₃ and 2.4 OH per nm², changing the end groups", "Core levels of the products of the adsorption of Hhfac on the metals, nitrides and oxides that meet in selective deposition, changing the surface", "Core levels of the products of the adsorption of Hhfac on α-cristobalite SiO₂(101), changing how the surface is ended"], "slab": "The slab was cut from the bulk crystal, with two sheets of tetrahedra. Its lowest layers are held at the bulk's places, and their cut bonds are capped with H. Its top was annealed with the learned potential PET-MAD-S 1.6, and r²SCAN+rVV10 then chose among several forms. SiMe₃ took the place of H in half of the silanols. Here its cell has 66 O, 36 Si, 50 H, 17 C and 6 F in all, on 1.63 nm², which makes 0.61 of the added species per nm². The groups are crowded, and this is one of several ways to place them.", "definition": "A binding energy is the energy that takes one electron out of that atom's core shell, with the other electrons relaxed and the nuclei held, as in the main line of an X-ray photoelectron spectrum (XPS). It counts from the clean face's vacuum level, with the substrate's own lines held where they are on the clean face, as spectra are aligned in practice. A measured spectrum counts from the sample's Fermi level, and so lies several eV lower, so it's the distances between the lines here, the substrate's included, that compare with one. A shift is this line less the other, so that a positive one is a higher binding energy. Its initial-state part is the change in the depth of the shell's Kohn–Sham level without a hole, and its final-state part is the rest, which is negative where the hole is better screened. Satellites, multiplets and vibrations are left out.", "method": "Plane-wave PAW DFT in VASP 6.6.1, in r²SCAN, HSE06 and PBEsol, all on that one structure, with a cutoff of 450 eV, real-space projectors, Gaussian smearing of 0.05 eV, the Γ point, and the Coulomb kernel cut off across the vacuum. The PAW files are O, Si_GW, H, C and F. Each energy is the difference of two self-consistent total energies, with and without the hole (ΔSCF). The hole is spherical and has no spin, and the rest of the core is frozen. The runs have no spin. The electron leaves the slab. Our own classical correction turns the thin slab, with a hole in every cell, into a thick solid with one hole. It treats the hole as a charge in a layered dielectric (after Komsa and Pasquarello, Phys. Rev. Lett. 110, 095505, 2013), whose permittivity is the slab's own answer to a field in r²SCAN. With a hole the bands' fillings are held, with few or no empty bands, so VASP's warnings of too few bands and of their order are expected. The energy is minimised until a step gains under 3 meV, or for at most 16 steps (twice, if those still gain over 30), in PBEsol from the ground state's orbitals, and then in each other functional from the last one's. That aims at the state which grows out of the ground state, though where the hole pulls an empty level down, electrons can drift into it. Charges are Bader's, from critic2, and count the hole's own. They're only a rough guide to a shift, since a hole makes its atom's basin swell, and the border between two atoms of one element moves easily. So a species' gain of Bader electrons overstates what the hole draws from the slab, most of all where its atom is bonded to the surface. A bond here is a distance within about 0.4 Å of the sum of two covalent radii.", "scale": "The calculation gives only differences, so each functional is made to match one measured line of each element, which no shift depends on: O 1s at 539.9 eV in H2O gas (as given by Ozaki et al., 2016); C 1s at 290.84 eV in CH4 gas (as given by Wang and Chong, 2025); F 1s at 694.31 eV in HF gas (as given by Beach, 1985); Si 2p3/2 at 107.1 eV in SiH4 gas (our estimate from the 107.3 eV that Ozaki et al., 2016 give for Si 2p, which we take for the doublet's centre).", "known_errors": "Our lab check was on OH, water and small molecules on oxides, half of them on TiO₂. r²SCAN missed 14 measured shifts between two lines of one element in one sample by 0.30 eV on average, or 11% of their mean size (HSE06 by 0.31 eV and PBEsol by 0.29 eV), and by 1.1 at most, and had the right sign in 14 of the 14 of 0.2 eV or more. It missed 4 distances between lines of unlike elements by 0.34 eV on average, or 0.16% (HSE06 by 0.26 eV and PBEsol by 0.53 eV), and by 0.5 at most. That met our own marks. It had no case like this one, with such a species on this sort of substrate, so these values' errors may be larger. On the molecules by which we chose the PAW files, r²SCAN's shifts differed on average from those of all-electron PySCF, whose whole core relaxes, by 0.03 eV for O (2%; 8 molecules; 0.05 eV in the final-state part alone), 0.05 eV for C (1%; 10 molecules; 0.03 eV in the final-state part alone), 0.03 eV for F (3%; 8 molecules; 0.01 eV in the final-state part alone) and 0.18 eV for Si (7%; 6 molecules; 0.11 eV in the final-state part alone). In tests on a few insulators and semiconductors, a line moved by 0.03 eV on average and 0.16 at most with the holes twice as far apart, at the same coverage (21 holes, in PBEsol); by 0.03 eV on average and 0.10 at most with a thicker slab (9 holes, in PBEsol); by 0.01 eV on average and 0.08 at most with a finer k-mesh (15 holes, in PBEsol); by 0.03 eV on average and 0.13 at most with a cutoff of 600 eV and exact projectors (9 holes, in r²SCAN). Between our thin slabs of one compound, the distance of the substrate's own lines from each other varies by up to about 0.4 eV (0.7 in SrTiO₃). No shift of a surface species from a free molecule was checked against measurements, and such a one also has the error of the face's vacuum level. The lines are for this coverage, and include the field of the species in the other cells. In three PBEsol tests outside metals, a quarter of the coverage moved a line by 0.14 to 0.37 eV, or 14 to 27% of the species' change to the vacuum level. A line also depends on its structure: bonds 0.02 Å shorter moved one molecule's Hf 4f by 0.22 eV.", "substrate": {"about": "Its own lines are of a hole on one atom near the clean slab's middle, which is only 7 Å under its outermost atoms, moved by their initial-state shifts to the mean of that element's atoms there.", "binding_energy_eV": {"Si 2p3/2": {"r²SCAN": 107.84, "HSE06": 107.87, "PBEsol": 107.58}, "O 1s": {"r²SCAN": 537.27, "HSE06": 537.23, "PBEsol": 537.22}}, "electronic_permittivity_in_the_slab's_middle_in_r²SCAN": 2.2, "change_of_the_vacuum_level_from_the_clean_face's_in_r²SCAN_eV": 0.73}, "lines": [{"line": "O 1s", "atom": "O1", "which_is": "O in C5H2F6O2, bonded to C, and to Si of the surface", "atoms_like_it_with_itself": 1, "bond_lengths_ang": {"C": [1.43], "surface Si": [1.66]}, "hydrogen_bonds": ["accepted from O, 1.79 Å from the H"], "height_over_the_clean_face's_outermost_heavy_atom_ang": -0.6, "binding_energy_eV": {"r²SCAN": 537.37, "HSE06": 537.34, "PBEsol": 537.39}, "shifts": [{"from": "the substrate's own line", "eV": {"r²SCAN": 0.1, "HSE06": 0.12, "PBEsol": 0.16}, "initial-state_part_in_r²SCAN_eV": 0.38, "final-state_part_in_r²SCAN_eV": -0.28}, {"from": "free Hhfac's O bonded to C", "eV": {"HSE06": -1.57, "PBEsol": -1.56}, "initial-state_part_in_r²SCAN_eV": -0.96, "final-state_part_in_r²SCAN_eV": -0.58}], "in_r²SCAN": {"bader_charge_without_and_with_the_hole_e": [-1.39, -0.8], "species'_gain_of_bader_electrons_with_the_hole": 0.33, "correction_for_the_hole's_images_already_included_eV": 2.27}}, {"line": "C 1s", "atom": "C2", "which_is": "C in C5H2F6O2, bonded to O and 2 C, and to C of the surface", "atoms_like_it_with_itself": 1, "bond_lengths_ang": {"O": [1.43], "C": [1.51], "surface C": [1.52]}, "height_over_the_clean_face's_outermost_heavy_atom_ang": -0.6, "binding_energy_eV": {"r²SCAN": 292.4, "HSE06": 292.53, "PBEsol": 292.33}, "shifts": [{"eV": {"r²SCAN": -2.07, "HSE06": -2.2, "PBEsol": -2.03}, "initial-state_part_in_r²SCAN_eV": -1.18, "final-state_part_in_r²SCAN_eV": -0.89}], "in_r²SCAN": {"bader_charge_without_and_with_the_hole_e": [0.6, -0.48], "species'_gain_of_bader_electrons_with_the_hole": 0.59, "correction_for_the_hole's_images_already_included_eV": 2.29}}, {"line": "F 1s", "atom": "F3", "which_is": "F in C5H2F6O2, bonded to C", "atoms_like_it_with_itself": 6, "bond_lengths_ang": {"C": [1.34]}, "height_over_the_clean_face's_outermost_heavy_atom_ang": 3.3, "binding_energy_eV": {"r²SCAN": 693.02, "HSE06": 693.04, "PBEsol": 692.96}, "shifts": [{"from": "free Hhfac's F bonded to C (the mean of 6 such atoms, at 694.49 eV in r²SCAN, which lie from 694.41 to 694.63)", "eV": {"r²SCAN": -1.47, "HSE06": -1.49, "PBEsol": -1.49}, "initial-state_part_in_r²SCAN_eV": -1.08, "final-state_part_in_r²SCAN_eV": -0.39}], "in_r²SCAN": {"bader_charge_without_and_with_the_hole_e": [-0.66, 0.08], "species'_gain_of_bader_electrons_with_the_hole": 0.1, "range_of_the_like_atoms'_initial-state_shifts_from_this_one_eV": [-0.17, 0.13], "correction_for_the_hole's_images_already_included_eV": 2.62}}, {"line": "O 1s", "atom": "O4", "which_is": "O in C5H2F6O2, bonded to H and C", "atoms_like_it_with_itself": 1, "bond_lengths_ang": {"H": [0.98], "C": [1.34]}, "hydrogen_bonds": ["donated to O, 1.79 Å from the H"], "height_over_the_clean_face's_outermost_heavy_atom_ang": 1.9, "binding_energy_eV": {"r²SCAN": 538.29, "HSE06": 538.27, "PBEsol": 538.22}, "shifts": [{"from": "the substrate's own line", "eV": {"r²SCAN": 1.02, "HSE06": 1.04, "PBEsol": 1.0}, "initial-state_part_in_r²SCAN_eV": 0.74, "final-state_part_in_r²SCAN_eV": 0.28}, {"from": "free Hhfac's O bonded to H and C", "eV": {"r²SCAN": -2.14, "HSE06": -2.15, "PBEsol": -2.18}, "initial-state_part_in_r²SCAN_eV": -1.61, "final-state_part_in_r²SCAN_eV": -0.53}], "in_r²SCAN": {"bader_charge_without_and_with_the_hole_e": [-1.22, -0.74], "species'_gain_of_bader_electrons_with_the_hole": 0.18, "correction_for_the_hole's_images_already_included_eV": 2.43}}, {"line": "C 1s", "atom": "C5", "which_is": "C in C5H2F6O2, bonded to 3 F and C", "atoms_like_it_with_itself": 2, "bond_lengths_ang": {"F": [1.34, 1.34, 1.34], "C": [1.51]}, "height_over_the_clean_face's_outermost_heavy_atom_ang": 3.3, "binding_energy_eV": {"r²SCAN": 297.24, "HSE06": 297.49, "PBEsol": 297.0}, "shifts": [{"from": "free Hhfac's C bonded to 3 F and C (the one at 299.11 eV in r²SCAN, 1.34, 1.34, 1.34 and 1.52 Å from its heavy neighbours)", "eV": {"r²SCAN": -1.87, "HSE06": -1.87, "PBEsol": -1.89}, "initial-state_part_in_r²SCAN_eV": -1.31, "final-state_part_in_r²SCAN_eV": -0.56}], "in_r²SCAN": {"bader_charge_without_and_with_the_hole_e": [1.84, 0.85], "species'_gain_of_bader_electrons_with_the_hole": 0.13, "correction_for_the_hole's_images_already_included_eV": 2.59}}, {"line": "C 1s", "atom": "C6", "which_is": "C in C5H2F6O2, bonded to 2 C and O", "atoms_like_it_with_itself": 1, "bond_lengths_ang": {"C": [1.34, 1.51], "O": [1.34]}, "height_over_the_clean_face's_outermost_heavy_atom_ang": 1.9, "binding_energy_eV": {"r²SCAN": 291.8, "HSE06": 291.91, "PBEsol": 291.74}, "shifts": [{"from": "free Hhfac's C bonded to O and 2 C (the one at 294.33 eV in r²SCAN, 1.31, 1.36 and 1.52 Å from its heavy neighbours)", "eV": {"r²SCAN": -2.52, "HSE06": -2.57, "PBEsol": -2.53}, "initial-state_part_in_r²SCAN_eV": -1.87, "final-state_part_in_r²SCAN_eV": -0.65}], "in_r²SCAN": {"bader_charge_without_and_with_the_hole_e": [0.43, -0.55], "species'_gain_of_bader_electrons_with_the_hole": 0.19, "correction_for_the_hole's_images_already_included_eV": 2.44}}, {"line": "C 1s", "atom": "C7", "which_is": "C in C5H2F6O2, bonded to H and 2 C", "atoms_like_it_with_itself": 1, "bond_lengths_ang": {"H": [1.08], "C": [1.34, 1.51]}, "height_over_the_clean_face's_outermost_heavy_atom_ang": 0.8, "binding_energy_eV": {"r²SCAN": 289.56, "HSE06": 289.64, "PBEsol": 289.56}, "shifts": [{"from": "free Hhfac's C bonded to H and 2 C", "eV": {"r²SCAN": -2.23, "HSE06": -2.19, "PBEsol": -2.25}, "initial-state_part_in_r²SCAN_eV": -1.35, "final-state_part_in_r²SCAN_eV": -0.88}], "in_r²SCAN": {"bader_charge_without_and_with_the_hole_e": [0.15, -1.2], "species'_gain_of_bader_electrons_with_the_hole": 0.21, "correction_for_the_hole's_images_already_included_eV": 2.42}}, {"line": "Si 2p3/2", "atom": "Si8", "which_is": "surface Si bonded to O and 2 C, and to O of the species", "atoms_like_it_with_itself": 1, "bond_lengths_ang": {"O": [1.65], "C": [1.85, 1.85], "species O": [1.66]}, "height_over_the_clean_face's_outermost_heavy_atom_ang": -1.3, "binding_energy_eV": {"r²SCAN": 106.6, "HSE06": 106.64, "PBEsol": 106.47}, "shifts": [{"from": "the substrate's own line", "eV": {"r²SCAN": -1.24, "HSE06": -1.23, "PBEsol": -1.11}, "initial-state_part_in_r²SCAN_eV": -0.98, "final-state_part_in_r²SCAN_eV": -0.26}], "in_r²SCAN": {"bader_charge_without_and_with_the_hole_e": [3.0, 2.56], "correction_for_the_hole's_images_already_included_eV": 2.22}}, {"line": "C 1s", "atom": "C9", "which_is": "surface C bonded to 3 H, and to C of the species", "atoms_like_it_with_itself": 1, "bond_lengths_ang": {"H": [1.09, 1.09, 1.09], "species C": [1.52]}, "height_over_the_clean_face's_outermost_heavy_atom_ang": -1.4, "binding_energy_eV": {"r²SCAN": 289.7, "HSE06": 289.73, "PBEsol": 289.62}, "in_r²SCAN": {"bader_charge_without_and_with_the_hole_e": [0.0, -1.13], "correction_for_the_hole's_images_already_included_eV": 2.24}}], "agreement_of_the_functionals": {"shifts_whose_sign_they_agree_on": 10, "shifts_whose_sign_they_disagree_on": 0, "their_mean_span": "0.06 eV, or 4% of the shifts' mean size"}, "clean_face's_top_atoms'_binding_energies_in_r²SCAN_eV": ["C bonded to 3 H and Si, 0.0 Å deep: 289.00", "Si bonded to O and 3 C, 1.4 Å deep: 105.70", "O bonded to H and Si, 3.3 Å deep: 537.76", "Si bonded to 4 O, 4.9 Å deep: 107.86", "O bonded to 2 Si, 2.7 Å deep: 536.72", "C bonded to 3 H and Si, 0.8 Å deep: 288.84", "C bonded to 3 H and Si, 1.9 Å deep: 288.60", "Si bonded to 4 O, 4.3 Å deep: 107.73"], "structure": {"about": "In Å, with z along the outward normal. The atoms with lines are numbered, and the rest of the species and the slab's nearest atoms follow.", "cell_ang": [[12.857, 0.0, 0.0], [-2.052, 12.692, 0.0], [0.0, 0.0, 26.0]], "atoms": ["O1 0.00 0.00 0.00", "C2 1.25 0.69 0.03", "F3 2.60 1.49 3.95", "O4 0.33 -0.78 2.50", "C5 1.69 0.51 3.91", "C6 1.22 0.22 2.50", "C7 1.67 0.92 1.45", "Si8 -1.48 0.06 -0.74", "C9 1.25 1.99 -0.75", "C 2.25 -0.30 -0.61", "F 3.51 0.16 -0.53", "F 1.98 -0.54 -1.90", "F 2.22 -1.48 0.02", "F 0.66 0.88 4.69", "F 2.24 -0.59 4.46", "H 2.39 1.70 1.63", "H 0.00 -0.84 1.58", "H 0.97 1.83 -1.79", "H 0.56 2.69 -0.29", "H 2.25 2.43 -0.72", "O -1.49 -0.81 -2.14", "C -1.97 1.80 -1.15", "C -2.58 -0.85 0.43", "H 0.02 -2.87 0.61", "H 3.05 -3.47 0.77", "H 4.93 2.08 -0.53", "H -2.99 1.80 -1.55", "H -2.18 -1.85 0.60", "H -3.58 -0.96 0.01", "H -1.33 2.25 -1.91", "H -1.95 2.45 -0.27", "H -2.67 -0.35 1.40", "H -0.14 -2.53 -1.12", "O 3.77 1.83 -2.83", "O -0.01 0.50 -3.78", "Si -1.34 -0.41 -3.69", "C -0.10 -3.33 -0.37", "C 2.53 -4.42 0.71", "H 3.15 4.47 0.57", "H 3.48 2.75 -2.81", "H -3.96 1.49 0.69"]}, "run_times": ["the ground state of a slab in VASP, in PBEsol and then r²SCAN and then HSE06, with its answer to a field (175 atoms): 3,028 s on 16 vCPUs (AMD EPYC).", "a core hole of a slab in VASP, in PBEsol and then r²SCAN and then HSE06, 9 runs (175 atoms): 1,044 to 1,785 s each on 16 vCPUs (AMD EPYC, Intel Xeon)."]}